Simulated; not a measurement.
{"material": "amorphous SiO₂/largely crystalline HfO₂ with an oxide layer of 50% Li and 50% Nb", "family": "dipole layers between amorphous silica and largely crystalline hafnia", "design": {"dopant": "Li", "codopant": "Nb", "share": 50}, "added_cations_1e14_per_cm2": {"Li": 3.63, "Nb": 3.63}, "method": "Learned potentials made this structure. NEP89 quenched the two films, and PET-MAD relaxed them, and then, with every mass set to 25 u, melted the middle of the stack at 5000 K, held it at 3200 K for 4.5 ps, cooled it to 1400 K in 9 ps and then to 100 K, and relaxed it. r²SCAN at 500 eV (PAW, Γ point, dipole correction) then relaxed it for up to 12 steps, towards 0.12 eV/Å. Atoms tagged 0 stayed where the potentials put them, and those tagged 2 moved as one body. The undoped stacks' and crystalline oxides' values were calculated beforehand in the DFT code, with the same PAW files. A threshold shift is the vacuum step of a blank, which is the same stack with a layer of HfO₂, less this stack's.", "check_against_measurements": "This method missed its check: for six elements, differences between mean shifts were 0.32 V off, where 0.25 was allowed and predicting no change gives 0.44. That supports a large change's direction, and not its size. The other quantities are unchecked. No measured shift was compared for Li. No measured shift was compared for Nb.", "limits": "There is no silicon channel, gate metal or fixed charge, and the layer was put at the interface by hand. The potentials have no explicit long-range electrostatics. PET-MAD's energies favour large dipoles more than r²SCAN's do, so it probably exaggerates differences between layers. The slab's free faces can set its gap. The melt's height is fixed by an assumed volume for each oxide, which the added thickness mostly repeats.", "note": "This is one small glass. Its step scatters from glass to glass by 0.6 to 1.2 V, depending on the layer, so only the mean of many is a prediction. A state's shares are as the DFT code divides it among the atoms, and another division would give other shares.", "zero_of_the_shifts": "The blank only adds HfO₂ to HfO₂, which should shift nothing, yet its vacuum step lies 0.26 ± 0.05 V from that of the stack with no layer, for an unknown cause. So the zero of these shifts is unsure by about that much, and those from the blank were mostly more negative than the measured ones.", "threshold_shift_of_all_cells_V": {"mean": -0.575, "standard_error": 0.079, "cells": 125, "mean_from_the_stack_with_no_layer": -0.315}, "r2SCAN": {"vacuum_step_hafnia_less_silica_eV": -0.897, "slab_gap_eV": 3.889, "highest_filled_state_shares": {"O": 0.94, "Si": 0.0, "Hf": 0.03, "Nb": 0.01, "Li": 0.02}, "lowest_empty_state_shares": {"O": 0.3, "Si": 0.0, "Hf": 0.07, "Nb": 0.62, "Li": 0.0}, "threshold_shift_V": 0.101, "largest_force_left_eV_per_angstrom": 0.103, "dopants": {"Li": {"effective_coordination_number": 3.22, "oxygen_bond_angstrom": 1.942, "share_of_its_oxygens_on_Si": 0.5, "share_of_its_oxygens_on_Hf": 0.33}, "Nb": {"effective_coordination_number": 4.44, "oxygen_bond_angstrom": 1.899, "share_of_its_oxygens_on_Si": 0.22, "share_of_its_oxygens_on_Hf": 0.61}}, "Si_O_Si_bridges": 45, "oxygens_on_one_Si": 6, "O_O_bonds": 0}, "structure_from_the_learned_potentials": {"cell_angstrom": [10.5, 10.5, 29.0], "elements": "O Si O O Si O O O Si O O O Si Si O O Si O O Si Si Si O O O O O O O Si Si O O Si O Si Si O Si O O O O O O O Si O O Si O Si O Si O Si O O O Si O O O Si O O Si Si O O O O O O Hf O O Hf O Hf O Hf O O Hf O O O O O O Hf O O Hf Hf O O Hf O Hf O O O O O O Hf Hf Hf O Hf O Hf Hf O Hf O O O O Hf O O O Hf Hf O O Hf O O O Hf O O Hf O O O Hf O O O Nb O Nb O O Li Li Nb O O O O Li O Li O O Nb O O", "tags": "11101001111001111000000001101101110011010000100011111010011010010000101122212222121121212211212111112211211111222112112211221221122212111222122111111111111111111111", "positions_angstrom": [[8.266, 8.392, 13.215], [9.767, 8.517, 13.922], [5.958, 6.134, 9.406], [5.727, 4.44, 7.558], [4.251, 8.146, 11.961], [9.86, 3.636, 6.159], [4.069, 10.345, 7.897], [7.55, 7.769, 10.685], [1.952, 0.784, 11.004], [6.861, 3.854, 9.918], [5.421, 7.393, 12.692], [3.89, 1.062, 5.555], [5.192, 7.603, 6.343], [6.156, 1.028, 11.256], [0.859, 4.812, 10.226], [3.166, 5.852, 9.448], [1.552, 6.099, 9.534], [2.062, 2.992, 5.907], [9.553, 6.292, 6.317], [6.739, 4.906, 8.716], [4.602, 10.347, 6.352], [10.162, 10.208, 6.784], [0.714, 2.523, 8.095], [4.682, 3.587, 5.47], [3.867, 2.398, 7.813], [6.629, 10.05, 11.749], [2.408, 1.175, 12.552], [0.279, 1.008, 5.987], [8.889, 2.26, 9.288], [8.468, 8.613, 9.576], [3.622, 2.554, 6.194], [1.01, 7.37, 10.368], [5.024, 1.566, 12.273], [7.832, 8.987, 11.79], [6.201, 0.14, 6.52], [4.479, 6.776, 9.186], [1.427, 8.309, 11.612], [1.792, 9.706, 10.88], [4.22, 1.172, 8.839], [3.082, 1.254, 9.971], [7.399, 4.626, 5.582], [4.439, 8.884, 5.645], [8.222, 4.952, 8.03], [5.248, 6.187, 5.548], [5.612, 1.131, 9.703], [1.017, 6.368, 8.024], [5.783, 4.693, 5.966], [9.318, 7.638, 8.652], [10.315, 5.916, 12.57], [0.035, 4.621, 11.616], [3.384, 8.199, 19.376], [3.919, 0.682, 13.076], [9.625, 9.874, 14.771], [8.778, 4.847, 6.483], [4.117, 9.686, 12.541], [7.301, 9.563, 7.022], [8.658, 9.953, 6.243], [0.821, 3.75, 12.719], [2.734, 7.604, 12.235], [10.303, 7.266, 7.408], [7.474, 1.931, 11.477], [10.142, 0.188, 8.339], [4.367, 7.405, 7.713], [8.117, 3.014, 10.488], [7.586, 9.566, 8.625], [0.325, 8.695, 6.754], [10.347, 1.604, 9.106], [0.586, 2.57, 6.479], [0.57, 1.508, 10.553], [6.732, 8.081, 6.62], [9.049, 9.563, 10.791], [4.433, 7.978, 10.31], [8.728, 9.316, 21.515], [5.229, 6.593, 21.714], [1.73, 8.067, 23.1], [6.999, 5.249, 19.848], [3.471, 1.671, 23.524], [10.476, 0.231, 21.994], [5.222, 4.064, 21.518], [10.476, 5.48, 22.001], [0.224, 1.493, 15.612], [5.231, 8.066, 23.105], [6.985, 2.675, 19.426], [4.09, 0.998, 14.662], [6.977, 0.229, 22.001], [10.463, 10.213, 19.866], [6.975, 1.669, 23.529], [5.303, 5.214, 17.905], [10.479, 9.362, 23.467], [1.727, 6.592, 21.712], [1.898, 5.725, 18.354], [8.624, 3.726, 19.428], [1.726, 1.343, 21.708], [6.299, 3.235, 15.219], [8.723, 2.816, 23.105], [1.721, 9.4, 19.185], [3.426, 0.137, 19.848], [8.791, 2.352, 16.966], [5.546, 1.534, 15.949], [4.882, 0.117, 17.586], [1.723, 2.815, 23.101], [6.982, 9.362, 23.477], [3.473, 2.766, 19.754], [1.971, 9.164, 15.03], [3.479, 6.923, 23.524], [1.945, 0.125, 17.698], [8.681, 5.003, 17.855], [5.303, 3.757, 19.366], [0.172, 3.23, 16.654], [3.798, 6.544, 18.342], [10.476, 1.668, 23.525], [3.477, 5.48, 21.999], [8.728, 6.593, 21.713], [3.337, 1.497, 18.217], [1.799, 4.018, 19.403], [8.726, 1.346, 21.712], [10.378, 6.311, 18.146], [2.047, 6.298, 14.448], [3.481, 9.365, 23.476], [10.48, 6.92, 23.528], [10.472, 3.071, 18.893], [8.701, 9.391, 19.355], [5.234, 9.313, 21.519], [5.227, 1.342, 21.715], [8.921, 10.082, 17.538], [8.73, 8.066, 23.102], [6.976, 5.478, 22.002], [10.431, 5.352, 19.921], [8.672, 7.515, 18.685], [3.476, 0.229, 21.998], [6.967, 4.111, 23.479], [1.733, 9.314, 21.514], [3.39, 7.298, 16.562], [5.223, 2.817, 23.104], [6.947, 10.215, 19.811], [7.032, 6.206, 15.954], [5.111, 9.492, 19.243], [8.718, 4.065, 21.521], [6.981, 6.919, 23.53], [1.724, 4.064, 21.518], [7.047, 6.284, 18.001], [10.469, 4.111, 23.475], [3.472, 4.114, 23.476], [2.033, 2.944, 17.609], [8.962, 0.673, 16.068], [3.661, 5.231, 19.939], [7.468, 4.653, 14.897], [9.09, 4.011, 11.251], [10.208, 7.322, 14.927], [6.623, 6.311, 11.728], [1.243, 2.292, 13.785], [1.716, 7.614, 15.777], [5.753, 7.775, 18.453], [1.428, 3.676, 15.055], [9.302, 4.172, 14.883], [7.064, 5.287, 13.312], [6.105, 7.078, 14.316], [0.864, 8.087, 17.786], [1.562, 0.23, 15.849], [0.322, 8.661, 12.711], [7.18, 0.584, 15.443], [0.559, 5.146, 14.284], [4.892, 2.63, 17.541], [0.334, 5.423, 16.438]]}, "structure_after_r2SCAN": {"cell_angstrom": [10.5, 10.5, 29.0], "elements": "O Si O O Si O O O Si O O O Si Si O O Si O O Si Si Si O O O O O O O Si Si O O Si O Si Si O Si O O O O O O O Si O O Si O Si O Si O Si O O O Si O O O Si O O Si Si O O O O O O Hf O O Hf O Hf O Hf O O Hf O O O O O O Hf O O Hf Hf O O Hf O Hf O O O O O O Hf Hf Hf O Hf O Hf Hf O Hf O O O O Hf O O O Hf Hf O O Hf O O O Hf O O Hf O O O Hf O O O Nb O Nb O O Li Li Nb O O O O Li O Li O O Nb O O", "tags": "11101001111001111000000001101101110011010000100011111010011010010000101122212222121121212211212111112211211111222112112211221221122212111222122111111111111111111111", "positions_angstrom": [[8.273, 8.274, 13.201], [9.803, 8.401, 13.9], [5.955, 6.127, 9.411], [5.727, 4.44, 7.558], [4.295, 8.118, 11.95], [9.86, 3.636, 6.159], [4.069, 10.345, 7.897], [7.545, 7.739, 10.657], [1.95, 0.742, 10.987], [6.859, 3.851, 9.914], [5.511, 7.389, 12.633], [3.89, 1.062, 5.555], [5.192, 7.603, 6.343], [6.168, 0.998, 11.253], [0.892, 4.756, 10.186], [3.186, 5.826, 9.431], [1.57, 6.059, 9.516], [2.062, 2.992, 5.907], [9.553, 6.292, 6.317], [6.739, 4.906, 8.716], [4.602, 10.347, 6.352], [10.162, 10.208, 6.784], [0.714, 2.523, 8.095], [4.682, 3.587, 5.47], [3.867, 2.398, 7.813], [6.656, 10.028, 11.762], [2.418, 1.114, 12.532], [0.279, 1.008, 5.987], [8.877, 2.24, 9.265], [8.467, 8.609, 9.576], [3.622, 2.554, 6.194], [1.046, 7.316, 10.368], [5.031, 1.537, 12.265], [7.827, 8.925, 11.788], [6.201, 0.14, 6.52], [4.479, 6.776, 9.186], [1.469, 8.257, 11.602], [1.794, 9.664, 10.869], [4.22, 1.172, 8.839], [3.072, 1.231, 9.958], [7.399, 4.626, 5.582], [4.439, 8.884, 5.645], [8.222, 4.952, 8.03], [5.248, 6.187, 5.548], [5.614, 1.117, 9.703], [1.017, 6.368, 8.024], [5.783, 4.693, 5.966], [9.318, 7.638, 8.652], [10.382, 5.821, 12.546], [0.072, 4.542, 11.573], [3.488, 8.006, 19.285], [3.929, 0.639, 13.056], [9.66, 9.765, 14.72], [8.778, 4.847, 6.483], [4.149, 9.656, 12.507], [7.301, 9.563, 7.022], [8.658, 9.953, 6.243], [0.84, 3.623, 12.644], [2.784, 7.572, 12.235], [10.303, 7.266, 7.408], [7.478, 1.915, 11.466], [10.142, 0.188, 8.339], [4.367, 7.405, 7.713], [8.113, 2.994, 10.468], [7.586, 9.566, 8.625], [0.325, 8.695, 6.754], [10.347, 1.604, 9.106], [0.586, 2.57, 6.479], [0.564, 1.471, 10.55], [6.732, 8.081, 6.62], [9.046, 9.529, 10.81], [4.433, 7.979, 10.294], [8.832, 9.082, 21.45], [5.333, 6.36, 21.65], [1.834, 7.834, 23.035], [7.105, 5.055, 19.779], [3.575, 1.438, 23.459], [10.58, -0.003, 21.929], [5.326, 3.83, 21.453], [10.58, 5.246, 21.936], [0.279, 1.35, 15.566], [5.335, 7.833, 23.04], [7.079, 2.487, 19.369], [4.102, 0.909, 14.644], [7.081, -0.004, 21.936], [10.568, 9.992, 19.809], [7.079, 1.435, 23.464], [5.419, 5.031, 17.827], [10.583, 9.129, 23.402], [1.831, 6.359, 21.647], [1.993, 5.536, 18.293], [8.716, 3.543, 19.356], [1.83, 1.11, 21.643], [6.365, 3.098, 15.122], [8.827, 2.582, 23.04], [1.829, 9.212, 19.12], [3.522, -0.062, 19.778], [8.862, 2.221, 16.938], [5.604, 1.416, 15.884], [4.986, -0.05, 17.525], [1.827, 2.581, 23.036], [7.086, 9.129, 23.412], [3.569, 2.566, 19.699], [2.024, 9.002, 14.978], [3.582, 6.69, 23.459], [2.031, -0.051, 17.641], [8.785, 4.827, 17.787], [5.403, 3.574, 19.3], [0.264, 3.067, 16.609], [3.902, 6.354, 18.256], [10.579, 1.435, 23.46], [3.581, 5.246, 21.934], [8.832, 6.36, 21.648], [3.432, 1.314, 18.161], [1.905, 3.83, 19.338], [8.83, 1.112, 21.647], [10.47, 6.129, 18.089], [2.083, 6.144, 14.385], [3.585, 9.132, 23.411], [10.584, 6.687, 23.464], [10.573, 2.887, 18.831], [8.801, 9.198, 19.294], [5.338, 9.08, 21.454], [5.331, 1.108, 21.65], [8.99, 9.949, 17.495], [8.834, 7.833, 23.037], [7.08, 5.245, 21.938], [10.531, 5.159, 19.857], [8.776, 7.334, 18.627], [3.58, -0.004, 21.933], [7.07, 3.878, 23.414], [1.837, 9.081, 21.45], [3.455, 7.128, 16.498], [5.327, 2.584, 23.039], [7.047, 10.001, 19.754], [7.172, 6.083, 15.881], [5.214, 9.3, 19.167], [8.821, 3.832, 21.456], [7.085, 6.686, 23.465], [1.827, 3.83, 21.453], [7.151, 6.11, 17.931], [10.573, 3.878, 23.41], [3.576, 3.881, 23.411], [2.131, 2.772, 17.543], [9.003, 0.55, 16.032], [3.77, 5.035, 19.861], [7.514, 4.538, 14.8], [9.108, 3.982, 11.208], [10.24, 7.21, 14.901], [6.581, 6.207, 11.621], [1.213, 2.152, 13.73], [1.781, 7.456, 15.735], [5.849, 7.592, 18.369], [1.484, 3.507, 14.978], [9.34, 4.051, 14.81], [7.154, 5.232, 13.224], [6.59, 7.138, 14.102], [0.946, 7.909, 17.728], [1.61, 0.071, 15.805], [0.329, 8.56, 12.674], [7.225, 0.443, 15.397], [0.611, 4.989, 14.232], [4.984, 2.469, 17.489], [0.426, 5.278, 16.367]]}, "run_times": ["melt and quench of 2 cells with the learned potential PET-MAD, 64 runs (164 atoms): 2,127 to 5,883 s each on 4 vCPUs (AMD EPYC, Intel Xeon).", "r²SCAN relaxation, 125 runs (164 atoms): 100 to 627 s each on 16 vCPUs (AMD EPYC, Intel Xeon).", "HSE06 single point, 4 runs (164 atoms): 667 to 823 s each on 16 vCPUs (AMD EPYC, Intel Xeon)."]}